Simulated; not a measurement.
{"formula": "Cs2Co3ScF12", "space_group": "P-1", "property": "Bader charges", "method": {"name": "r²SCAN+U (U = 2.3 eV on Co), with Bader's analysis of the density", "program": "our DFT code", "known_error": "In our tests on over 100 crystals, our DFT code's and VASP's mean charges of an element differed by 0.01 e in the median, and by about 0.3 e at most, in perchlorates, where our DFT code's match a calculation with all the electrons."}, "notes": ["Sites are numbered by element in the order of the structure's list, and are given only where an element's atoms differ by 0.05 e or more.", "A Bader charge is not an oxidation state: in a salt it's usually smaller, and in an alloy it also counts how the atoms share the space.", "Our own script averages the atoms' charges, and gives any maximum of the density on a bond between two like atoms of a non-metal or metalloid to those atoms.", "The remaining notes are on the crystal's structure and ground state.", "In our tests on five chlorides and bromides, the gap in r²SCAN with a U was up to 1.5 eV too narrow. We have tested no fluoride, whose gap may be several eV too narrow.", "r²SCAN+U can choose the wrong magnetic order, or give one to a crystal that really has none.", "With a U, an order of the d orbitals can distort a crystal far more than it really does."], "caution": "The crystal's structure or ground state is in some doubt; see the notes after the results.", "values": {"mean_charges_e": {"Cs": 0.95, "Co": 1.71, "Sc": 2.25, "F": -0.77}, "charges_of_unlike_sites_e": {"Co1": 1.57, "Co2": 1.58, "Co3": 1.99, "F1": -0.79, "F2": -0.79, "F3": -0.79, "F4": -0.77, "F5": -0.76, "F6": -0.73}, "mean_basin_volumes_Å3": {"Cs": 38.7, "Co": 8.4, "Sc": 8.0, "F": 14.9}}, "structure": {"cell": {"a": 7.336, "b": 7.36, "c": 7.458, "alpha": 60.96, "beta": 61.01, "gamma": 60.45}, "sites": [["Cs", "2i", 0.3805, 0.3838, 0.3516], ["Co", "1a", 0, 0, 0], ["Co", "1c", 0, 0.5, 0], ["Co", "1d", 0.5, 0, 0], ["Sc", "1b", 0, 0, 0.5], ["F", "2i", 0.0733, 0.6794, 0.6762], ["F", "2i", 0.0836, 0.0669, 0.6748], ["F", "2i", 0.0871, 0.6808, 0.0567], ["F", "2i", 0.3217, 0.9296, 0.3089], ["F", "2i", 0.327, 0.3081, 0.9404], ["F", "2i", 0.3267, 0.9389, 0.9323]], "relaxed_in": "r²SCAN+U (U = 2.3 eV on Co)", "starting_structure": "a calculated one from the Alexandria database"}, "ground_state": {"method": "r²SCAN+U", "program": "our DFT code", "energy_above_hull_meV_per_atom": 0, "magnetic_order": "ferrimagnetic", "kind_of_order_is_decided_in_this_method": false}, "notes_on_the_results": {"notes": ["The remaining notes are on the crystal's structure and ground state.", "The crystal's relaxation began in space group R-3m with 18 atoms in the primitive cell, and didn't keep that symmetry.", "The magnetic order is undecided, since the runs disagree on how the lowest states rank.", "Against the structure on which the magnetic orders were first compared, the lowest one's relaxation shifts atoms by up to 0.12 Å."]}, "run_times": {"this_property": ["Our DFT code, r²SCAN+U single point with Bader charges (18 atoms, 392 k-points, spin-polarised): 4.4 min on 16 vCPUs (Intel Xeon)."]}}